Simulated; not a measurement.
{"formula": "ScAuZn3", "space_group": "Imm2", "property": "relaxed structure and formation energy", "method": {"name": "r²SCAN", "program": "our DFT code", "known_error": "On alloys and other crystals with few anions or none in our tests, it missed measured formation enthalpies by 0.05 eV per atom and volumes by 1.5% on average. Its competing phases and elements may have used any of our builds. Put on one zero, their energies agreed within 0.13 meV per atom in nine of ten, but about one magnetic run in fifty ended in another state."}, "notes": ["A learned potential took the relaxation's first steps, and DFT finished it. No distortion of lower symmetry was looked for, except any that an order of spins or orbitals brings, so the crystal may be unstable against one.", "The values with spin–orbit coupling rest on a further run, with no atom moved. All the others leave it out. In our tests on six compounds, our DFT code and VASP differed by 0.01 eV per atom on average in the coupling's effect on the formation energy.", "The hull is built from a list of measured and predicted phases of these elements, in the same method. Most of those were relaxed by a learned potential and then loosely by DFT, which in a few left the potential's cell as it was.", "In our tests the cohesive energies of 22 transition metals missed by 0.4 eV per atom on average, and a compound carries its elements' errors in proportion.", "The states at the Fermi level are averaged over about 0.1 eV.", "A label such as Zn1 counts that element's sites, in the structure's order.", "The formation energy is relative to hcp Sc (ferromagnetic in r²SCAN, unlike the real metal; the moments lower that metal by about 40 meV per Sc atom), fcc Au and hcp Zn.", "Our list of phases has no other structure of this formula, so none was compared."], "values": {"formation_energy_eV_per_atom": -0.372, "energy_above_hull_meV_per_atom": 68, "cohesive_energy_eV_per_atom": 2.74, "band_gap_eV": 0.0, "states_at_fermi_level_per_eV_per_atom": 0.35, "unenhanced_sommerfeld_coefficient_mJ_per_K2_per_mol_of_atoms": 0.82, "density_g_per_cm3": 8.82, "volume_Å3_per_atom": 16.49, "magnetic_order": "none", "formation_energy_with_spin_orbit_eV_per_atom": -0.385, "band_gap_with_spin_orbit_eV": 0.0, "states_at_fermi_level_with_spin_orbit_per_eV_per_atom": 0.35, "dimensions_of_bonding": 3, "is_polar": true, "nearest_neighbours_Å": {"Zn–Zn": 2.4, "Au–Zn": 2.49, "Sc–Zn": 2.85}, "neighbours": {"Sc": "12 Zn (6 at 2.85 to 2.89 and 6 at 3.26 to 3.30 Å) and 4 Au (2 at 2.87 and 2 at 3.29 Å)", "Au": "7 Zn (1 at 2.49, 2 at 2.60 and 4 at 2.80 Å) and 4 Sc (2 at 2.87 and 2 at 3.29 Å)", "Zn1": "1 Au at 2.49 Å, 6 Zn (2 at 2.56 and 4 at 2.83 Å) and 4 Sc (2 at 2.85 and 2 at 3.30 Å)", "Zn2": "4 Zn (1 at 2.40, 1 at 2.56 and 2 at 2.83 Å), 3 Au (1 at 2.60 and 2 at 2.80 Å) and 4 Sc (2 at 2.89, 1 at 3.26 and 1 at 3.29 Å)"}, "lowest_mixture_of_other_formulas": [{"formula": "Sc2Zn17", "space_group": "R-3m", "share_of_atoms": 0.585, "formation_energy_eV_per_atom": -0.212, "structure_is_by_analogy": true}, {"formula": "ScAuZn", "space_group": "P-62m", "share_of_atoms": 0.231, "formation_energy_eV_per_atom": -0.669, "structure_is_from": "OQMD"}, {"formula": "ScAu2", "space_group": "I4/mmm", "share_of_atoms": 0.185, "formation_energy_eV_per_atom": -0.874, "structure_is_from": "the Materials Project"}], "energy_above_that_mixture_meV_per_atom": 68}, "structure": {"cell": {"a": 4.438, "b": 6.097, "c": 6.093}, "sites": [["Sc", "2a", 0, 0, 0], ["Au", "2b", 0, 0.5, 0.2014], ["Zn", "2b", 0, 0.5, 0.793], ["Zn", "4d", 0, 0.197, 0.502]], "relaxed_in": "r²SCAN", "before_relaxation": {"source": "a calculated one from the Alexandria database", "space_group": "Imm2", "cell": {"a": 4.477, "b": 6.188, "c": 6.167}, "sites": [["Sc", "2a", 0, 0, 0], ["Au", "2b", 0, 0.5, 0.2027], ["Zn", "2b", 0, 0.5, 0.7931], ["Zn", "4d", 0, 0.1975, 0.5031]]}}, "notes_on_the_results": {"notes": ["No lower state came from starting with parallel or opposed spins."]}, "run_times": {"relaxation_and_ground_state": ["The learned potential PET-MAD, first guess at the structure, which DFT may not use (5 atoms): 15 s on 4 vCPUs (AMD EPYC).", "Our DFT code, r²SCAN single point, 8 runs: from 7 s (5 atoms, 360 k-points, light settings) to 23 s (10 atoms, 180 k-points, spin-polarised, light settings) on 4 vCPUs (AMD EPYC), summing to 98 s.", "Our DFT code, r²SCAN single point, 3 runs (10 atoms, spin-polarised, light settings): from 10 s (192 k-points) to 12 s (180 k-points) on 16 vCPUs (AMD EPYC), summing to 33 s.", "Our DFT code, r²SCAN relaxation (5 atoms, 500 k-points, 6 steps): 23 s on 4 vCPUs (AMD EPYC).", "Our DFT code, r²SCAN relaxation (5 atoms, 1,152 k-points, 5 steps): 16 s on 16 vCPUs (AMD EPYC).", "Our DFT code, r²SCAN single point with band energies (5 atoms, 9×9×9 k-mesh, bands at 390 k-points): 27 s on 4 vCPUs (AMD EPYC).", "Our DFT code, r²SCAN single point with density of states (5 atoms, 7×7×7 k-mesh, 14×14×14 k-mesh for the density of states): 21 s on 4 vCPUs (AMD EPYC).", "Our DFT code, r²SCAN+SOC single point with density of states (5 atoms, 7×7×7 k-mesh, 14×14×14 k-mesh for the density of states): 26 s on 16 vCPUs (AMD EPYC).", "Together these used 32 vCPU-minutes."]}}